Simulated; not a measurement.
{"formula": "NaLiCdBr4", "space_group": "Imma", "property": "relaxed structure and formation energy", "method": {"name": "r²SCAN+rVV10", "program": "dft"}, "notes": ["A learned potential took the relaxation's first steps, and DFT finished it. No distortion of lower symmetry was looked for, except any that an order of spins or orbitals brings, so the crystal may be unstable against one.", "The hull is built from a list of measured and predicted phases of these elements, in the same method. Most of those were relaxed by a learned potential and then loosely by DFT, which in a few left the potential's cell as it was.", "A label such as Br1 counts that element's sites, in the structure's order.", "The formation energy is relative to bcc Na, bcc Li, hcp Cd and solid Br₂.", "Our list of phases has no other structure of this formula, so none was compared.", "The gap of a halide in r²SCAN+rVV10 is typically 25 to 35% too narrow, by our tests."], "structure": {"cell": {"a": 8.073, "b": 8.211, "c": 11.433}, "sites": [["Na", "4c", 0.25, 0.25, 0.25], ["Li", "4e", 0, 0.25, 0.6402], ["Cd", "4a", 0, 0, 0], ["Br", "8h", 0, 0.0029, 0.2382], ["Br", "8i", 0.2413, 0.25, 0.9965]], "relaxed_in": "r²SCAN+rVV10", "before_relaxation": {"source": "a calculated one from the Alexandria database", "space_group": "Imma", "cell": {"a": 8.233, "b": 8.41, "c": 11.638}, "sites": [["Na", "4c", 0.25, 0.25, 0.25], ["Li", "4e", 0, 0.25, 0.6414], ["Cd", "4a", 0, 0, 0], ["Br", "8h", 0, 0.0029, 0.2369], ["Br", "8i", 0.2396, 0.25, 0.9961]]}}, "values": {"formation_energy_eV_per_atom": -1.438, "energy_above_hull_meV_per_atom": 22, "cohesive_energy_eV_per_atom": 2.87, "band_gap_eV": 3.47, "gap_is_direct": true, "least_direct_gap_eV": 3.47, "density_g_per_cm3": 4.05, "volume_Å3_per_atom": 27.06, "magnetic_order": "none", "dimensions_of_bonding": 3, "is_polar": false, "nearest_neighbours_Å": {"Li–Br": 2.5, "Cd–Br": 2.72, "Na–Br": 2.86}, "neighbours": {"Na": "6 Br (4 at 2.86 and 2 at 2.90 Å) [NaBr₆ octahedron, angles 86 to 94°]", "Li": "4 Br (2 at 2.50 and 2 at 2.61 Å) [LiBr₄ tetrahedron, angles 106 to 112°]", "Cd": "6 Br (2 at 2.72 and 4 at 2.83 Å) [CdBr₆ octahedron, angles 87 to 93°]", "Br1": "1 Li at 2.50 Å, 1 Cd at 2.72 Å and 2 Na at 2.86 Å", "Br2": "1 Li at 2.61 Å, 2 Cd at 2.83 Å and 1 Na at 2.90 Å"}, "lowest_mixture_of_other_formulas": [{"formula": "CdBr2", "space_group": "P6_3mc", "share_of_atoms": 0.429, "formation_energy_eV_per_atom": -1.048, "structure_is_from": "the Materials Project"}, {"formula": "LiBr", "space_group": "Fm-3m", "share_of_atoms": 0.286, "formation_energy_eV_per_atom": -1.736, "structure_is_from": "the Materials Project"}, {"formula": "NaBr", "space_group": "Fm-3m", "share_of_atoms": 0.286, "formation_energy_eV_per_atom": -1.8, "structure_is_from": "the Materials Project"}], "energy_above_that_mixture_meV_per_atom": 22}, "notes_on_the_results": {"notes": ["Through its 6 Br, Na shares edges with 2 Na and 4 Cd, and corners with 6 Li. Through its 4 Br, Li shares corners with 6 Na and 6 Cd. Through its 6 Br, Cd shares edges with 4 Na and 2 Cd, and corners with 6 Li.", "No moments survive from a start with parallel spins.", "The band gap is direct, at Γ."], "on_the_method": {"known_error": "On compounds with a large volume per atom in our tests, it missed measured formation enthalpies by 0.06 eV per atom and volumes by 1.7% on average. Its competing phases and elements may have used any of our builds. Put on one zero, their energies agreed within 0.13 meV per atom in nine of ten, but about one magnetic run in fifty ended in another state."}}, "run_times": {"relaxation_and_ground_state": ["The learned potential PET-MAD, first guess at the structure, which DFT may not use (14 atoms): 17 s on 4 vCPUs (AMD EPYC).", "r²SCAN+rVV10 single point (14 atoms, 3×3×3 k-mesh, spin-polarised): 16 s on 4 vCPUs (Intel Xeon).", "r²SCAN+rVV10 single point (14 atoms, 5×5×5 k-mesh): 12 s on 16 vCPUs (Intel Xeon).", "r²SCAN+rVV10 relaxation (14 atoms, 3×3×3 k-mesh, 5 steps): 4 s on 16 vCPUs (AMD EPYC).", "r²SCAN+rVV10 single point with band energies (14 atoms, 3×3×3 k-mesh, bands at 55 k-points): 10 s on 16 vCPUs (Intel Xeon).", "r²SCAN+rVV10 single point with band energies (14 atoms, 3×3×3 k-mesh, bands at 11 k-points): 14 s on 4 vCPUs (Intel Xeon).", "Together these used 10 vCPU-minutes."]}}